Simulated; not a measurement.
{"property": "formation energy and charge levels of a defect in a 2D semiconductor or insulator", "host": "monolayer PdSe₂ (pentagonal)", "formula": "PdSe2", "defect": "Mn on a site of Pd", "symbol": "Mn_Pd", "series": ["Atoms on a site of Pd, in monolayer PdSe₂, with what is put in changing", "Monolayers with Mn on the site of a cation, with the host changing"], "method": "Plane-wave PAW DFT in our DFT code, on a free-standing monolayer that repeats only in its plane, with no symmetry and no vibrations. r²SCAN+rVV10 made 98 rough relaxations in a cell of 48 sites at one k-point, from different sites, remade bonds, random moves and net spins, and from the lowest neutral shapes among 120 relaxations in a learned potential. The search had no starts from the learned potential PET-MAD. In 3,051 other cases its starts gave a neutral form over 0.1 eV (4% of a typical gap) below the other first starts' in 1.0%, and such a form of another defect in 2.4%. That test covered only neutral states. r²SCAN+rVV10 relaxed the lowest few at each charge in the main cell of 72 sites at Γ, and HSE06, which has no dispersion here, relaxed the lowest few of those, and each charge's shape at the next. r²SCAN+rVV10 also tried HSE06's lowest. rev-vdW-DF2 relaxed only r²SCAN+rVV10's lowest, or failing that HSE06's. Each of these three functionals has its own lattice, which is held. Forces were brought under 0.025 eV/Å. The charges from −2 to +2 were tried. The screened hybrid is a single point on HSE06's structure. It is r²SCAN with a share of exact exchange that follows the sheet's calculated screening, from 7% at short range to 100% at long range. Spin–orbit coupling is only in the values that name it, which are single points with any moment along the normal. Each listed charge's lowest state in the main cell was tested by our DFT code's search for lower electronic states. A charged cell is corrected to a lone defect by our own form of the dielectric-slab correction (after Komsa and others, Phys. Rev. X 4, 031044), with r²SCAN+rVV10's static polarisabilities and the far atoms' potentials.", "lab_check_and_known_error": "This kind missed its lab check for levels, sites and ionisation energies, and passed it for the type of doping. The levels were measured by tunnelling in Mo and W dichalcogenides on substrates, while these sheets are free, and are themselves uncertain by 0.1 to 0.35 eV. With spin–orbit shifts added, HSE06's one-electron levels missed 21 measured depths by 0.30 eV on average (14% of the gap, against a mark of 10%), mostly by being shallower, and ordered 87% of clearly different pairs rightly. Its charge transition levels missed 12 by 0.29 eV (15%), the screened hybrid's by 0.27 (14%), and both ordered only 55% rightly. HSE06 had the measured type of doping in 24 of 26 cases, and the site, shape or spin in 10 of 14, some of them measured on thicker crystals, and two hosts' ionisation energies missed by 3% on average. Before doubtful measurements were set aside those were 25 of 29, 10 of 15 and, for three hosts, 6%. No formation energy was checked against a measurement. In r²SCAN+rVV10, and mostly in Mo and W dichalcogenides, a cell about twice as large moved formation energies and levels by 0.02 eV on average (under 1% of the mean energy or gap), though a shallow carrier's can move by 0.2. In that functional VASP repeated 49 formation energies to 0.02 eV on average (0.7% of their mean size), and 99 levels to under 0.01 eV (0.3% of the gap). In 59 cases from across this kind, a search with three times the starts found an HSE06 state that was over 0.1 eV lower (4% of a typical gap) at 10 of 195 charges, by up to 0.85 eV, though at none in a Mo or W dichalcogenide.", "definitions": "A defect counts as named while its guests stay near their sites and no other atom leaves its own by most of a bond. Other defects of the same atoms, such as swaps, weren't searched in full. Charge transition levels are thermodynamic, between the lowest shapes and spins found at each charge, and include the weakly screened energy of charging a sheet in vacuum. Of the band gaps, only the screened hybrid's and G₀W₀'s have that energy too, so a level just beyond another method's edge (a negative depth) can be inside a free sheet's gap. The screened hybrid's depths can be a few tenths of an eV too large, as its gap is mostly wider than G₀W₀'s and lacks spin–orbit coupling. A substrate or a dielectric would narrow the gap, and make donors and acceptors shallower. A carrier spreads over the cell if its mean weight on the outer half of the atoms is over 60% of that on all. A charge that is only such a carrier isn't counted, and a method that doesn't hold a charge has no value for its levels. A defect that is positive at mid-gap acts as a donor, and one that is negative as an acceptor, while a neutral one may still be a deep trap. There two charges are given where a level lies within 0.1 eV, and a neutral defect's spread carrier counts as given up. The screening length is 2π times the in-plane polarisability. One-electron levels are Kohn–Sham eigenvalues above that method's valence band, aligned by the far atoms with no charge correction. They're among the ten bands on either side of the last filled one, less those that spread over the cell. Without spin or spin–orbit coupling each holds two electrons. HSE06's solid reservoirs have r²SCAN+rVV10's cells, which are scaled to its own minimum unless they hold layers, chains or molecules. In a limit that is rich in one of the host's elements, the monolayer sets the other's, and no further compound is considered. A method in which the monolayer is unstable against its elements has no such limits. Heights count from the bent sheet, and nearest atoms are in Å from the defect's middle, with z along the normal. Moments are Hirshfeld's. A small v is a vacancy.", "notes": ["HSE06 suits metals poorly, so its formation energies that rest on metallic Pd are less sure, though the levels don't rest on that. In HSE06, r²SCAN+rVV10 and rev-vdW-DF2 that metal has a cohesion of about 3.0, 4.4 and 4.0 eV an atom.", "The functionals differ over magnetic metals, and HSE06 suits them least, so formation energies from metallic Mn are less sure, though the levels don't rest on that. In HSE06, r²SCAN+rVV10 and rev-vdW-DF2 that metal has 4.0, 2.8 and 0.5 μB, and a cohesion of 2.3, 3.3 and 4.0 eV an atom.", "Mn_Pd(-1) ended with other moments in rev-vdW-DF2 than it started with.", "At the charge +2, HSE06 didn't hold a further hole at the defect.", "In HSE06 the level to the charge -2 lies well inside the conduction band, and isn't listed."], "host_values": {"lattice_constants_Å": {"HSE06": [5.681, 5.846], "r²SCAN+rVV10": [5.642, 5.846], "rev-vdW-DF2": [5.678, 5.882]}, "bonds_in_HSE06_Å": {"Se–Se": [2.37], "Pd–Se": [2.43, 2.44]}, "band_gap_eV": {"HSE06": 2.21, "screened hybrid": 2.8, "r²SCAN+rVV10": 1.61, "rev-vdW-DF2": 1.39, "r²SCAN+rVV10 with spin–orbit coupling": 1.6, "G₀W₀ from r²SCAN, on HSE06's structure": 2.54}, "valence_band_from_the_vacuum_eV": {"HSE06": -5.97, "screened hybrid": -6.3, "r²SCAN+rVV10": -5.61, "rev-vdW-DF2": -5.6, "r²SCAN+rVV10 with spin–orbit coupling": -5.61}, "static_screening_length_in_r²SCAN+rVV10_Å": 28.5, "formation_energy_eV_per_formula_unit": {"HSE06": -1.3, "r²SCAN+rVV10": -0.51, "rev-vdW-DF2": -0.38}}, "formation_energy_when_neutral_eV": {"from α-Mn and fcc Pd": {"HSE06": -0.09, "r²SCAN+rVV10": 0.02, "rev-vdW-DF2": 1.11}, "on the two limits": "They are lower bounds, since a guest's own compounds with the host's elements may form first, which can raise them by several eV.", "Se-rich, with Mn from α-Mn": {"HSE06": -1.39, "r²SCAN+rVV10": -0.48, "rev-vdW-DF2": 0.73}, "Pd-rich, with Mn from α-Mn": {"HSE06": -0.09, "r²SCAN+rVV10": 0.02, "rev-vdW-DF2": 1.11}}, "charge_with_the_Fermi_level_at_mid_gap": {"HSE06": "0", "screened hybrid": "0", "r²SCAN+rVV10": "0", "rev-vdW-DF2": "0"}, "charges_stable_within_the_gap": {"HSE06": [1, 0], "screened hybrid": [1, 0, -1]}, "charge_transition_levels": [{"transition": "(+1/0)", "from_the_vacuum_eV": {"HSE06": -5.71, "screened hybrid": -5.58, "r²SCAN+rVV10": -5.36, "rev-vdW-DF2": -5.18, "r²SCAN+rVV10 with spin–orbit coupling": -5.36}, "above_the_valence_band_eV": {"HSE06": 0.26, "screened hybrid": 0.72, "r²SCAN+rVV10": 0.25, "rev-vdW-DF2": 0.42, "r²SCAN+rVV10 with spin–orbit coupling": 0.25}, "below_the_conduction_band_eV": {"HSE06": 1.95, "screened hybrid": 2.08, "r²SCAN+rVV10": 1.36, "rev-vdW-DF2": 0.97, "r²SCAN+rVV10 with spin–orbit coupling": 1.35}}, {"transition": "(0/-1)", "from_the_vacuum_eV": {"HSE06": -3.52, "screened hybrid": -3.66, "r²SCAN+rVV10": -3.75, "rev-vdW-DF2": -4.19, "r²SCAN+rVV10 with spin–orbit coupling": -3.75}, "above_the_valence_band_eV": {"HSE06": 2.45, "screened hybrid": 2.64, "r²SCAN+rVV10": 1.86, "rev-vdW-DF2": 1.41, "r²SCAN+rVV10 with spin–orbit coupling": 1.85}, "below_the_conduction_band_eV": {"HSE06": -0.24, "screened hybrid": 0.16, "r²SCAN+rVV10": -0.25, "rev-vdW-DF2": -0.02, "r²SCAN+rVV10 with spin–orbit coupling": -0.25}}], "agreement_of_the_methods": "HSE06, r²SCAN+rVV10 and rev-vdW-DF2 disagree on the sign of the formation energy from the elements, and span 1.20 eV, or 108% of the largest. HSE06, screened hybrid, r²SCAN+rVV10 and rev-vdW-DF2 agree on its charge at mid-gap. From the vacuum, the 4 functionals' (+1/0) levels span 0.53 eV, or 24% of HSE06's gap. From the vacuum, the 4 functionals' (0/-1) levels span 0.67 eV, or 30% of HSE06's gap.", "states": [{"charge": 1, "method": "HSE06", "net_spin_μB": 4, "structure": "One Mn lies on a site of Pd, with 4 Se at 2.50 Å.", "largest_moments_μB": ["Mn 4.29", "Se -0.07", "Se -0.07", "Se -0.07", "Se -0.07"], "Bader_charges_e": ["Mn +1.17"], "one_electron_levels_in_the_gap_eV": {"HSE06": ["0.91: up, empty, 70% on Se, 19% on Mn, 11% on Pd", "2.09: up, empty, 56% on Se, 43% on Pd", "2.17: up, empty, 63% on Se, 36% on Pd", "1.69: down, empty, 51% on Se, 27% on Mn, 21% on Pd", "1.94: down, empty, 52% on Se, 30% on Pd, 17% on Mn", "2.17: down, empty, 51% on Se, 31% on Pd, 18% on Mn"], "r²SCAN+rVV10 with spin–orbit coupling": ["0.69: empty", "0.88: empty", "1.10: empty", "1.29: empty", "1.36: empty", "1.50: empty", "1.54: empty"]}, "charge_correction_eV": 0.68, "nearest_atoms": ["Mn 0.00 0.00 0.00", "Se -0.60 2.29 0.81", "Se 0.60 -2.29 -0.82", "Se -2.26 -0.71 0.85", "Se 2.26 0.71 -0.86", "Se 3.44 -0.70 0.64", "Se -3.44 0.70 -0.64", "Se -0.61 -3.63 0.72", "Se 0.61 3.63 -0.72"]}, {"charge": 0, "method": "HSE06", "net_spin_μB": 5, "structure": "One Mn lies on a site of Pd, with 4 Se at 2.60 (×2) and 2.63 (×2) Å. The sheet bends by 0.3 Å across the cell.", "largest_moments_μB": ["Mn 4.65", "Se 0.05", "Se 0.05", "Se 0.05", "Se 0.05"], "Bader_charges_e": ["Mn +1.18"], "one_electron_levels_in_the_gap_eV": {"HSE06": ["0.50: up, filled, 75% on Se, 14% on Mn, 11% on Pd", "2.16: down, empty, 58% on Se, 35% on Pd, 7% on Mn"], "r²SCAN+rVV10 with spin–orbit coupling": ["0.67: filled", "1.47: empty"]}, "nearest_atoms": ["Mn 0.00 0.00 -0.01", "Se -0.57 2.35 0.94", "Se 0.57 -2.36 -0.96", "Se -2.28 -0.77 1.07", "Se 2.28 0.78 -1.09", "Se 3.40 -0.67 0.42", "Se -3.40 0.67 -0.45", "Se -0.57 -3.63 0.68", "Se 0.57 3.63 -0.70"], "next_states_found": [{"higher_by_eV": {"HSE06": 0.62}, "net_spin_μB": 3, "structure": "One Mn lies on a site of Pd, with 4 Se at 2.40 (×2) and 2.43 (×2) Å."}]}, {"charge": -1, "method": "HSE06", "net_spin_μB": 4, "structure": "One Mn lies on a site of Pd, with 4 Se at 2.56 (×2) and 2.61 (×2) Å. The sheet bends by 0.3 Å across the cell.", "largest_moments_μB": ["Mn 4.55", "Pd -0.08", "Pd -0.08", "Pd -0.06", "Pd -0.06"], "Bader_charges_e": ["Mn +1.13"], "one_electron_levels_in_the_gap_eV": {"HSE06": ["0.77: up, filled, 72% on Se, 16% on Mn, 11% on Pd", "1.91: down, filled, 60% on Se, 32% on Pd, 8% on Mn"], "r²SCAN+rVV10 with spin–orbit coupling": ["1.02: filled", "1.40: filled"]}, "charge_correction_eV": 0.62, "nearest_atoms": ["Mn 0.00 0.00 -0.02", "Se -0.63 2.27 0.99", "Se 0.63 -2.27 -1.04", "Se -2.27 -0.80 1.00", "Se 2.27 0.81 -1.04", "Se 3.43 -0.66 0.43", "Se -3.44 0.67 -0.46", "Se -0.60 -3.62 0.51", "Se 0.59 3.62 -0.56"], "next_states_found": [{"higher_by_eV": {"HSE06": 0.05}, "net_spin_μB": 4, "structure": "One Mn lies 0.06 Å along the normal and 0.44 Å sideways from a site of Pd, with 5 Se at 2.48, 2.61, 2.66, 2.82 and 3.10 Å. Of the host's atoms, these have drawn apart: Se–Se from 2.37 to 3.01 Å. The sheet bends by 0.4 Å across the cell. Its moments are opposed (a broken-symmetry state), so this isn't a true gap between multiplets."}, {"higher_by_eV": {"HSE06": 0.62}, "net_spin_μB": 2, "structure": "One Mn lies on a site of Pd, with 4 Se at 2.39 (×3) and 2.41 Å. Its moments are opposed (a broken-symmetry state), so this isn't a true gap between multiplets."}]}], "lowest_neutral_shapes_of_the_search": [{"method": "r²SCAN+rVV10, roughly, in the small cell", "above_the_lowest_eV": 0.0, "net_spin_μB": 5, "structure": "One Mn lies on a site of Pd, with 4 Se at 2.59 (×2) and 2.62 (×2) Å. The sheet bends by 0.3 Å across the cell."}, {"method": "r²SCAN+rVV10, roughly, in the small cell", "above_the_lowest_eV": 0.64, "net_spin_μB": 5, "structure": "One Se lies 0.64 Å outwards and 0.95 Å sideways from a site of Se, with 1 Se at 2.38 Å, 1 Pd at 2.49 Å and 1 Mn at 2.59 Å. From it, that site's other neighbours are 1 Pd at 3.69 Å. One Mn lies 0.46 Å along the normal and 0.32 Å sideways from a site of Pd, with 4 Se at 2.58 (×2) and 2.59 (×2) Å. From it, that site's other neighbours are 1 Se at 3.30 Å. Those two sites are 3.57 Å apart. Of the host's atoms, these have drawn together: Pd–Se from 3.58 to 2.51 Å. The sheet bends by 0.3 Å across the cell."}, {"method": "r²SCAN+rVV10, roughly, in the small cell", "above_the_lowest_eV": 1.47, "net_spin_μB": 3, "structure": "One Se lies 0.60 Å outwards and 0.99 Å sideways from a site of Se, with 1 Se at 2.38 Å, 1 Pd at 2.52 Å and 1 Mn at 2.54 Å. From it, that site's other neighbours are 1 Pd at 3.72 Å. One Mn lies 0.42 Å along the normal and 0.21 Å sideways from a site of Pd, with 4 Se at 2.41 (×2), 2.42 and 2.54 Å. From it, that site's other neighbours are 1 Se at 3.26 Å. Those two sites are 3.58 Å apart. Of the host's atoms, these have drawn together: Pd–Se from 3.58 to 2.51 Å. The sheet bends by 0.4 Å across the cell."}], "run_times": ["r²SCAN+rVV10 single point in our DFT code (48 atoms): 26 s on 4 vCPUs (AMD EPYC).", "r²SCAN+rVV10 rough relaxations of the search, up to eight in turn, in our DFT code, 22 runs (48 atoms): 153 to 3,289 s each on 4 vCPUs (AMD EPYC 9755).", "relaxations with a learned potential, and not DFT (48 atoms): 9 s on one shared H100.", "r²SCAN+rVV10 single point in our DFT code, 6 runs (72 atoms): 30 to 235 s each on 16 vCPUs (AMD EPYC, AMD EPYC 9755).", "r²SCAN+rVV10 relaxation in our DFT code, 10 runs (72 atoms): 175 to 320 s each on 16 vCPUs (AMD EPYC 9755, Intel Xeon 6975P-C).", "HSE06 single point in our DFT code (72 atoms): 16 s on one H200.", "HSE06 relaxation in our DFT code, 16 runs (72 atoms): 15 to 30 s each on one H100.", "HSE06 search for a lower electronic state in our DFT code, 5 runs (72 atoms): 31 to 40 s each on one H100.", "r²SCAN+rVV10 search for a lower electronic state in our DFT code, 4 runs (72 atoms): 359 to 473 s each on 16 vCPUs (AMD EPYC 9755, Intel Xeon Platinum 8488C).", "screened hybrid single point in our DFT code (72 atoms): 26 s on one H200.", "screened hybrid single point with a search for a lower electronic state in our DFT code, 4 runs (72 atoms): 63 to 94 s each on one H100.", "rev-vdW-DF2 single point in our DFT code (72 atoms): 23 s on 16 vCPUs (AMD EPYC).", "rev-vdW-DF2 relaxation with a search for a lower electronic state in our DFT code, 4 runs (72 atoms): 238 to 514 s each on 16 vCPUs (AMD EPYC 9755).", "r²SCAN+rVV10 spin–orbit single point in our DFT code (72 atoms): 11 s on one H200.", "r²SCAN+rVV10 spin–orbit single point with a search for a lower electronic state in our DFT code, 4 runs (72 atoms): 27 to 39 s each on one H100."]}